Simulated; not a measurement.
{"formula": "Ba2Mg6In3", "space_group": "P-62m", "property": "optical response and colour of a metal", "method": {"name": "r²SCAN", "program": "dft", "known_error": "In our tests on 21 metals, its reflectance near 633 nm missed the measured one by 4 percentage points in the median, but by 19 to 28 in copper, TiN and AuAl₂, and in an earlier test by 38 in VN."}, "notes": ["The spectrum is that of independent particles, without local fields or spin–orbit coupling. The free electrons' damping isn't calculated, but taken as 0.1 eV. The transitions between bands are smeared by 0.1 eV, and their lifetimes, which would smooth peaks and dips, are left out.", "A reflectance is a flat surface's at normal incidence, and the colour is that of its mirror reflection in daylight. They and ε are means over polarisations. The film is free-standing and has that mean ε, and the sunlight is AM1.5G. The sphere is far smaller than the wavelength, and a value for a range is a mean over photon energy. The dip is the lowest clear local minimum from 390 to 750 nm, and its place is only rough.", "The lowest plasmon is taken as the first energy at which ε₁ rises through zero with an ε₂ under 2, or under 5 if that zero is sharp. The strongest peak of energy loss can lie far higher. Over 8 eV ε₁ often grazes zero, so the plasmon can be many eV wide, and another zero could have counted. Its energy hasn't been tested against measurement."], "structure": {"cell": {"a": 8.941, "c": 4.846}, "sites": [["Ba", "2c", "1/3", "2/3", 0], ["Mg", "3f", 0.1978, 0, 0], ["Mg", "3g", 0.717, 0, 0.5], ["In", "3g", 0.3751, 0, 0.5]], "relaxed_in": "r²SCAN", "starting_structure": "a calculated one from the Alexandria database"}, "values": {"unscreened_plasma_energy_of_free_electrons_eV": 3.23, "least_unscreened_plasma_energy_over_polarisations_eV": 2.42, "polarisation_of_plasmon_and_onset": "along c", "lowest_plasmon_eV": 9.94, "interband_onset_eV": null, "reflectance_percent": {"450 nm": 59, "550 nm": 51, "633 nm": 54, "650 nm": 54}, "permittivity_at_633_nm": {"ε1": -2.9, "ε2": 14}, "dip_in_reflectance": {"wavelength_nm": 570, "reflectance_percent": 48}, "interband_ε2": {"0.5 eV": 77, "0.75 eV": 46, "1 eV": 24, "1.25 eV": 23, "1.5 eV": 18, "2 eV": 14, "3 eV": 9.9, "5 eV": 2.5}, "plasmonic_quality_−ε1/ε2_at_633_nm": 0.21, "colour_CIELAB": {"L*": 77, "a*": 1, "b*": -6, "C*": 6}, "sunlight_absorbed_by_an_opaque_piece_percent": 38, "daylight_through_a_10_nm_film_percent": 29, "width_of_hyperbolic_range_eV": 0.0, "absorption_of_a_small_sphere_in_water_um2_per_um3": {"400 to 700 nm": 20, "700 to 1350 nm": 7.1}, "mean_interband_ε2_from_800_to_2500_nm": 34}, "ground_state": {"method": "r²SCAN", "program": "dft", "energy_above_hull_meV_per_atom": 64, "magnetic_order": "none"}, "notes_on_the_results": {"notes": ["The free electrons' plasma energy is 3.23 eV (2.4 across c and 4.4 along c). The plasmon is given for light polarised along c, where the crystal conducts best. That polarisation's ε₁ first rises through zero at 1.79 eV, but with an ε₂ of 9.1 that is too damped to count as a plasmon. The lowest zero that is sharp, or has little loss, is the plasmon at 9.94 eV.", "Up to 8 eV, the mean ε₂ of the transitions between bands has a local peak of 17 at 2.4 eV. For light polarised along c, the ε₂ of the transitions between bands is already over 1 at 0.3 eV, the lowest energy that is looked at, so no onset is given. A clear window, in which it stays under 1 just above the plasmon, is looked for only where the plasmon lies under 5 eV.", "At 633 nm, by axis, ε is −5.1 + 12i across c and 1.4 + 18i along c. Depending on the polarisation, it reflects 56% across c and 51% along c, a contrast of 5 points.", "Between 0.5 and 5 eV, a small sphere of it in water absorbs with its most prominent peak at 2.04 eV, where its cross-section for each volume is 17 μm² per μm³ and ε is −2.2 + 11i for the polarisation that absorbs most. By 5 eV that cross-section has risen further, to 207. The sphere's plasmon needs ε₁ near −3.5 and a small ε₂.", "From 2.10 eV to 2.32 eV, ε₁ is negative for one polarisation and positive for another, and that is the widest of several such stretches. But to count as hyperbolic it has to be larger in size than ε₂ in both, and no such range is 0.05 eV wide. Within that stretch it comes nearest at 2.20 eV, where ε is 2.5 + 14i across c and −5.3 + 13i along c."]}, "run_times": {"this_property": ["r²SCAN single point with independent-particle optics (11 atoms, 225 k-points, 163 bands, k·p interpolation between the k-points): 93 s on 4 vCPUs (AMD EPYC)."]}}